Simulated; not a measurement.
{"formula": "PdIrBr6", "space_group": "C2/m", "property": "magnetic ground state among collinear orders", "method": {"name": "r²SCAN+rVV10", "program": "The DFT code, and the DFT code for spin–orbit coupling, in r²SCAN's locally collinear form", "known_error": "On oxides and halides that come out as metals without a U in our tests, it told rightly whether a magnet has a net moment or is an antiferromagnet in 25 of 44, and gave moments to 32 of 38 that have no magnetic order. Its competing phases and elements may have used any of our builds. Put on one zero, their energies agreed within 0.13 meV per atom in nine of ten, but about one magnetic run in fifty ended in another state."}, "notes": ["The moments are spins alone, and a site's is that within a sphere whose radius is about 0.4 of its atom's shortest bond. That holds only a third to three quarters of a 4d or 5d ion's spin.", "A label such as Br1 counts that element's sites, in the structure's order.", "The values with spin–orbit coupling rest on a further run, with no atom moved and the spins started along c. All the others leave it out.", "The ground state's two gaps alone don't show whether spin–orbit coupling has inverted the bands.", "Without a U, r²SCAN+rVV10 can turn an insulating oxide or halide with moments into a metal.", "r²SCAN+rVV10 can give a metal moments that are too large, or that the real one lacks, and can choose the wrong order."], "caution": "Some of these results are doubtful; see the notes after them.", "structure": {"cell": {"a": 6.616, "b": 10.69, "c": 6.659, "beta": 114.75}, "sites": [["Pd", "2a", 0, 0, 0], ["Ir", "2d", 0, 0.5, 0.5], ["Br", "4i", 0.2779, 0, 0.7161], ["Br", "8j", 0.2459, 0.1596, 0.2454]], "relaxed_in": "r²SCAN+rVV10", "starting_structure": "a calculated one from the Alexandria database"}, "values": {"magnetic_order": "antiferromagnetic", "kind_of_order_is_decided_in_this_method": true, "net_moment_μB_per_formula_unit": 0.0, "site_moments_μB": {"Ir": [0.31, -0.31], "Br1": [0.1, -0.1]}, "with_spin_orbit": {"sizes_of_spin_moments_μB": {"Ir": 0.02}}, "without_it_on_the_same_k_points": {"sizes_of_spin_moments_μB": {"Ir": 0.31}}, "list_of_orders": [{"order": "the ground state's order (spins opposed in none of the Ir–Ir pairs at 6.29 Å and half at 6.63 Å)", "energy_meV_per_magnetic_atom": -8.2}, {"order": "spins opposed in all of the Ir–Ir pairs at 6.29 Å and half at 6.63 Å", "energy_meV_per_magnetic_atom": -5.3}, {"order": "no moments", "energy_meV_per_magnetic_atom": -3.4}, {"order": "spins opposed in all of the Ir–Ir pairs at 6.29 Å and none at 6.63 Å", "energy_meV_per_magnetic_atom": -1.8}, {"order": "parallel spins", "energy_meV_per_magnetic_atom": 0}]}, "ground_state": {"method": "r²SCAN+rVV10", "program": "The DFT code, and the DFT code for spin–orbit coupling, in r²SCAN's locally collinear form", "energy_above_hull_meV_per_atom": 71}, "notes_on_the_results": {"notes": ["By their coarse meshes of k-points, the list's energies can be several meV off.", "Spins are parallel out to 6.62 Å, and opposed in all of the Ir–Ir pairs at 6.66 Å and in all at 7.16 Å. The spins form alternating (001) layers, 6.0 Å apart.", "This is the lowest state found from 12 collinear starts. The list's distances and energies, per Ir, are from rougher runs with fewer k-points, on the structure relaxed from parallel spins. With the two compared states relaxed and with the full k-points, this state lies 10.0 meV per Ir below parallel spins. The list leaves out further states, from −0.7 up.", "In a run with spin–orbit coupling, the spin density nearly cancels within each atom and over the cell, but it doesn't vanish. The magnetic orders were compared without the coupling, which can change which is lowest.", "The run with the coupling has a gap of 0.12 eV, and the ground state has none without it, where one under 0.05 eV counts as none.", "With spin–orbit coupling, Ir's spin density can point many ways within each atom, and r²SCAN has no unique form for that. The run with it takes the locally collinear form, which follows the spin's direction at each point. The gap and Ir's spin can depend strongly on that choice, and on the code. The projected form, which is the DFT code's default and takes only the spin along one axis, tends to give narrower gaps, and the multicollinear form wider ones. None is known to be the most accurate.", "The integral of the spin density's size, whatever its direction, is 0.87 μB per formula unit with the coupling and 0.75 without it."]}}